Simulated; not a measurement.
{"formula": "NiP2TeO8", "space_group": "P-1", "property": "band gap", "method": {"name": "HSE06, without phonons or spin–orbit coupling, but for the values that name the coupling", "program": "dft", "known_error": "In our tests on 44 magnetic insulators of 3d metals, HSE06 missed the measured gap, mostly an edge of absorption, by 0.7 eV on average, and was usually too wide."}, "notes": ["HSE06's band edges were sought on its k-mesh, at points where the ground state's bands lie at or near their edges, and where its own levels pointed to a narrower gap. So a place that symmetry doesn't fix is usually taken from those bands, and is only rough.", "Excitations within a partly filled d shell can absorb light far below this gap.", "That is with the moments along c, and is only an estimate, since a magnet's band edges may be other states in the two methods.", "Coordinates of k are in the reciprocal axes of the conventional cell.", "The remaining notes are on the crystal's structure and ground state.", "r²SCAN+U can choose the wrong magnetic order, or give one to a crystal that really has none."], "caution": "The crystal's structure or ground state is in some doubt; see the notes after the results.", "structure": {"cell": {"a": 4.858, "b": 6.917, "c": 9.61, "alpha": 88.36, "beta": 84.18, "gamma": 87.67}, "sites": [["Ni", "2i", 0.0946, 0.1938, 0.2727], ["P", "2i", 0.1276, 0.7611, 0.4025], ["P", "2i", 0.3448, 0.7249, 0.9099], ["Te", "2i", 0.4041, 0.2754, 0.8026], ["O", "2i", 0.1425, 0.7654, 0.5569], ["O", "2i", 0.168, 0.2754, 0.6305], ["O", "2i", 0.185, 0.8904, 0.8455], ["O", "2i", 0.2612, 0.9359, 0.3193], ["O", "2i", 0.246, 0.5386, 0.8391], ["O", "2i", 0.2685, 0.6991, 0.0704], ["O", "2i", 0.3332, 0.5948, 0.3348], ["O", "2i", 0.3436, 0.2594, 0.1106]], "relaxed_in": "r²SCAN+U (U = 2.4 eV on Ni)", "starting_structure": "a calculated one from the Alexandria database"}, "values": {"band_gap_eV": 4.82, "gap_type": "indirect", "valence_top_at": "zone-boundary point k = (0.5, 0.5, 0.5)", "conduction_bottom_at": "near k = (0.38, −0.16, 0.09)", "least_direct_gap_eV": 4.92, "least_direct_gap_at": "zone-boundary point k = (0.5, 0.5, 0.5)", "band_gap_with_spin_orbit_eV": 4.81, "sizes_of_the_largest_moments_within_atomic_spheres_μB": {"Ni": 1.69}}, "ground_state": {"method": "r²SCAN+U", "program": "dft", "energy_above_hull_meV_per_atom": 57, "band_gap_eV": 3.72, "band_gap_with_spin_orbit_eV": 3.71, "magnetic_order": "antiferromagnetic", "kind_of_order_is_decided_in_this_method": false}, "notes_on_the_results": {"notes": ["The gap with spin–orbit coupling is HSE06's, less the 0.01 eV that the coupling takes from the gap in r²SCAN+U on this structure.", "The remaining notes are on the crystal's structure and ground state.", "The magnetic order is undecided, since the lowest states are too close to rank with confidence."]}, "run_times": {"this_property": ["HSE06 single point with band energies (24 atoms, 18 k-points, bands at 7 k-points, spin-polarised): 2.0 min on 16 vCPUs (AMD EPYC)."]}}